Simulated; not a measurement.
{"formula": "UCu4Au", "space_group": "F-43m", "property": "orbital make-up of the electronic states", "method": {"name": "r²SCAN, with Löwdin's projections of the states", "program": "our DFT code", "known_error": "In our tests on 61 crystals, our DFT code and VASP agreed within 0.05 eV on a centre and 1 point on a share nine times in ten, but another choice of orbitals often changes a share by 10 to 60% of itself, and typically moves a centre by 0.1 eV, or by 0.3 for an early metal's d and 0.7 for a metal's p."}, "notes": ["Our DFT code projects the states on free atoms' orbitals, made orthogonal by Löwdin's method, and our own script averages over energy, so counts and shares are approximate.", "A shell's centre is the mean energy of the middle 80% of its filled states, over all its element's atoms, and its marks are the means around their 10% and 90% points. Its count includes its share of the bonds, so a formally empty shell has one too.", "Energies are from the Fermi level, and states are counted down to −12 eV, or −17 for U 6d. A shell may have gaps between its marks, so its centre is a mean and needn't be a level. Weight in a distant band can pull a mark far out, and the centre too.", "In reality the 5f states of U are much changed by spin–orbit coupling and by correlation, which are left out, so their figures are only a rough guide.", "Densities of states are of both spins, and are converged to about 5%, except beside narrow peaks and in dips. Those at the Fermi level are averaged over about 0.1 eV, so beside a steep edge they take in its tail.", "The rest of the states lies in shells that aren't named, such as most elements' outer s, or in no orbital, as between the atoms. Most metals' empty p shells aren't projected on, so their neighbours' counts and shares take in part of that weight.", "The d shell of U is wide enough to take in part of the neighbours' states, so its weight in the filled states and at the Fermi level can be too high.", "These states are calculated without spin–orbit coupling, which would split Au 5d.", "The remaining notes are on the crystal's structure and ground state.", "A partly filled 5f shell has several states in r²SCAN, and a calculation can end in one that is up to 0.1 eV per atom above the lowest, with another gap and another ranking of the magnetic orders. In our tests, r²SCAN's volumes for metals with moments on uranium ran from 4% too small to 7% too large.", "DFT can miss strong correlation in the 5f bands of uranium, so the real states at the Fermi level may be quite different.", "r²SCAN can give a metal moments that are too large, or that the real one lacks, and can choose the wrong order."], "caution": "The crystal's structure or ground state is in some doubt; see the notes after the results.", "structure": {"cell": {"a": 7.128}, "sites": [["U", "4a", 0, 0, 0], ["Cu", "16e", 0.6237, 0.6237, 0.6237], ["Au", "4c", 0.25, 0.25, 0.25]], "relaxed_in": "r²SCAN", "starting_structure": "a calculated one from the Materials Project"}, "values": {"filled_shells": {"U 6d": {"electrons_per_atom": 3.4, "centre_eV": -3.24, "lower_mark_eV": -6.2, "upper_mark_eV": -0.4}, "U 5f": {"electrons_per_atom": 3.0, "centre_eV": -0.55, "lower_mark_eV": -3.2, "upper_mark_eV": -0.1}, "Cu 3d": {"electrons_per_atom": 9.7, "centre_eV": -3.18, "lower_mark_eV": -4.5, "upper_mark_eV": -2.2}, "Au 5d": {"electrons_per_atom": 9.5, "centre_eV": -4.96, "lower_mark_eV": -5.9, "upper_mark_eV": -2.9}}, "states_at_the_fermi_level_per_eV_per_atom": 0.58, "mean_states_per_eV_per_atom_in_ranges_from_the_fermi_level": {"−1.5 to 0 eV": 0.61, "−0.3 to 0 eV": 1.27, "0 to 0.3 eV": 0.44, "0 to 1.5 eV": 0.55}, "shares_at_the_fermi_level_percent": {"U 5f": 59, "U 6d": 12, "Cu 3d": 12, "Au 5d": 1, "the rest": 16}, "states_at_the_fermi_level_per_eV_per_atom_of_its_element": {"U 6d": 0.41, "U 5f": 2.04, "Cu 3d": 0.1, "Au 5d": 0.044}}, "ground_state": {"method": "r²SCAN", "program": "our DFT code", "energy_above_hull_meV_per_atom": 0, "magnetic_order": "antiferromagnetic"}, "notes_on_the_results": {"notes": ["Within 1.5 eV of the Fermi level the density of states, per eV and atom and averaged over about 0.1 eV, is highest (1.64) at +1.30 eV. Unaveraged, it is under 0.002, as in a gap or a very light band, from about +0.85 to +1.20 eV.", "The remaining notes are on the crystal's structure and ground state.", "The ground state's moments on uranium are the spins alone, without the orbital moments that spin–orbit coupling brings. The real moments on uranium, and their order, may be quite different, and in many such metals they vanish.", "In its magnetic order, a distortion strains the crystal by up to 0.7% and shifts atoms by up to 0.02 Å, which is averaged out in the structure that is given."]}, "run_times": {"this_property": ["Our DFT code, r²SCAN single point with density of states (12 atoms, 8×8×8 k-mesh, 15×15×15 k-mesh for the density of states, spin-polarised): 2.6 min on 16 vCPUs (AMD EPYC)."]}}